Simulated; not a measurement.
{"formula": "ZrSnBi", "space_group": "P4/nmm", "property": "surface energy and work function", "of": {"face": "(1 0 0)", "termination": "ZrSnBi, with ZrSnBi at 2.04 Å beneath it as cut"}, "method": {"name": "r²SCAN+rVV10 on a slab", "program": "dft", "known_error": "In our r²SCAN tests, work functions were 0.2 eV too low on average and up to 0.7 (37 faces of 16 crystals), and five elements' mean surface energies within 21% of measurement; compounds' are untested."}, "notes": ["The surface stress is rough: in our test on one face of a metal, it went from 0.8 to 1.9 N/m with the mesh and the thickness.", "The cut breaks 11.0 Zr–Bi (3.08 Å), 5.5 Sn–Sn (2.89 Å) and 5.5 Zr–Sn (3.09 Å) bonds per nm², for the two new faces together.", "The slab is bare and stoichiometric. A learned potential (PET-OMat) chose its cut and starting positions, from which r²SCAN+rVV10 relaxed it. A reconstruction may have been missed, and no other thickness was tried.", "The values leave out spin–orbit coupling."], "values": {"surface_energy_J_per_m2": 1.31, "work_function_eV": 4.21, "tensile_surface_stress_averaged_over_directions_N_per_m": 1.1, "outer_atoms_move_out_from_slab_middle_A": {"Zr": -0.19, "Sn": 0.2, "Bi": -0.08}}, "structure": {"origin_choice": 2, "cell": {"a": 4.082, "c": 8.912}, "sites": [["Zr", "2c", 0.25, 0.25, 0.2599], ["Sn", "2a", 0.75, 0.25, 0], ["Bi", "2c", 0.25, 0.25, 0.6191]], "relaxed_in": "r²SCAN+rVV10", "starting_structure": "a calculated one from the Alexandria database", "slab": {"atoms": 24, "thickness_A": 16.3, "surface_cell": {"a": 4.08, "b": 8.91, "gamma": 90.0}}}, "ground_state": {"method": "r²SCAN+rVV10", "program": "dft", "energy_above_hull_meV_per_atom": 0, "magnetic_order": "none"}, "notes_on_the_results": {"notes": ["Another cut of this face gives 1.32 J/m²."]}, "run_times": {"this_property": ["The learned potential PET-OMat, first guess at the structure, which DFT may not use (6 atoms): 10 s on 4 vCPUs (AMD EPYC).", "The learned potential PET-OMat, screening and relaxations of candidate slabs, 3 runs (at most 112 atoms): from 32 s (1 face) to 2.9 min (12 faces) on 16 vCPUs, summing to 4.0 min.", "r²SCAN+rVV10 relaxation in a fixed cell, 4 runs (cell with vacuum): from 11 s (12 atoms, 81 k-points, 4 steps) to 2.5 min (48 atoms, 27 k-points, 6 steps) on 16 vCPUs, summing to 3.9 min.", "r²SCAN+rVV10 single point, 8 runs: from 11 s (12 atoms, 196 k-points, cell with vacuum) to 2.6 min (48 atoms, 56 k-points, cell with vacuum) on 16 vCPUs (Intel Xeon), summing to 5.7 min.", "Together these used 3.6 vCPU-hours.", "These runs were for 4 cuts of its faces together."]}}